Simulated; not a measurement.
{"formula": "Pd2Te3", "space_group": "R-3m", "property": "one free layer's structure and bands, and the energy to peel it off the crystal", "method": {"name": "r²SCAN+rVV10", "program": "dft", "known_error": "In our tests its exfoliation energies lay within the wide scatter of measurements for three crystals and 35% under the one measurement for a fourth, and of gapless layers only graphene has been compared, whose work function it put 0.3 eV too low."}, "notes": ["Energies are for each Å² that the layer has in the crystal.", "The layer's values leave out spin–orbit coupling.", "The shortest contact between the crystal's layers is Te–Te.", "The layer was relaxed with about 14 Å of vacuum between its images, keeping its symmetry, and wasn't tested for distortions or unstable vibrations. Its cell is converged to about 0.3% by its stress, with any steps made between relaxations in fixed cells.", "The space group and the ground state are the bulk crystal's, as are the sizes of the errors in the later notes, though their warnings about the method hold for the layer too."], "caution": "The crystal's structure or ground state is in some doubt; see the notes after the results.", "values": {"exfoliation_energy_meV_per_Å2": 58.0, "exfoliation_energy_meV_per_atom": 160, "layer_band_gap_eV": 0.0, "layer_states_at_fermi_level_per_eV_per_atom": 0.72, "layer_work_function_eV": 5.14, "layer_magnetic_order": "none", "layer_thickness_between_outermost_nuclei_Å": 6.54, "layer_strain_when_freed_percent": -4.8, "layer_spacing_in_the_crystal_Å": 8.36, "shortest_contact_between_layers_Å": 3.3}, "structure": {"free_layer": {"layer_group_in_its_standard_setting": "p-3m1", "cell": {"a": 3.804, "b": 3.804, "gamma": 120.0}, "columns": ["element", "x", "y", "height_Å"], "atoms": [["Pd", 0.6667, 0.3333, -1.8], ["Pd", 0.3333, 0.6667, 1.8], ["Te", 0.3333, 0.6667, -3.269], ["Te", 0.0, 0.0, 0.0], ["Te", 0.6667, 0.3333, 3.269]], "relaxed_in": "r²SCAN+rVV10"}, "bulk_crystal": {"cell": {"a": 3.995, "c": 25.081}, "sites": [["Pd", "6c", 0, 0, 0.3991], ["Te", "3a", 0, 0, 0], ["Te", "6c", 0, 0, 0.2138]], "relaxed_in": "r²SCAN+rVV10", "starting_structure": "a calculated one from the Alexandria database"}}, "ground_state": {"method": "r²SCAN+rVV10", "program": "dft", "energy_above_hull_meV_per_atom": 48, "magnetic_order": "none"}, "notes_on_the_results": {"notes": ["The remaining notes are on the crystal's structure and ground state.", "Another structure of this formula, one from OQMD in space group P-3m1, lies 36 meV per atom below the crystal."]}, "run_times": {"this_property": ["r²SCAN+rVV10 single point, 9 runs (5 atoms): from 10 s (196 k-points, cell with vacuum) to 33 s (1,568 k-points) on 4 vCPUs (AMD EPYC), summing to 3.0 min.", "r²SCAN+rVV10 single point (5 atoms, 1,568 k-points): 19 s on 16 vCPUs (AMD EPYC).", "r²SCAN+rVV10 relaxation in a fixed cell, 6 runs (5 atoms, 196 k-points, cell with vacuum): from 6 s (4 steps) to 8 s (5 steps) on 16 vCPUs (AMD EPYC), summing to 43 s.", "r²SCAN+rVV10 single point with band energies (5 atoms, 225 k-points, bands at 115 k-points, cell with vacuum): 7 s on 16 vCPUs (AMD EPYC).", "Together these used 30 vCPU-minutes."]}}